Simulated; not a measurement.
{"formula": "Fe3Al2Si3", "space_group": "P-1", "property": "relaxed structure and formation energy", "method": {"name": "r²SCAN", "program": "dft", "known_error": "On alloys and other crystals with few anions or none in our tests, it missed measured formation enthalpies by 0.05 eV per atom and volumes by 1.5% on average."}, "notes": ["A learned potential took the relaxation's first steps, and DFT finished it. No distortion of lower symmetry was looked for, except any that an order of spins or orbitals brings, so the crystal may be unstable against one.", "The hull is built from a list of measured and predicted phases of these elements, in the same method. Most of those were relaxed by a learned potential and then loosely by DFT, which in a few left the potential's cell as it was.", "In our tests the cohesive energies of 22 transition metals missed by 0.4 eV per atom on average, and a compound carries its elements' errors in proportion.", "A label such as Fe1 counts that element's sites, in the structure's order.", "The formation energy is relative to ferromagnetic bcc Fe, fcc Al and diamond Si.", "Our list of phases has no other structure of this formula, so none was compared.", "r²SCAN puts the magnetic metals Cr, Fe and Co too low in energy beside many of their compounds, so one that has been made can seem unstable, most of all where that element is among its competing phases. In our tests, the formation energies of CoSb, Co₂P, Zr₂Co, HfCo₂, FeGe, FeSi and Cr₃Si lay about 0.1 to 0.2 eV per atom above measured ones, but those of Pt's alloys with Cr or Fe (CrPt₃, FePt, FePt₃ and Fe₃Pt) lay about as far below.", "In an intermetallic compound, boride, carbide or silicide of a transition metal, the gap in r²SCAN can be too wide as well as too narrow."], "caution": "Some of these results are doubtful; see the notes after them.", "values": {"formation_energy_eV_per_atom": -0.292, "energy_above_hull_meV_per_atom": 0, "cohesive_energy_eV_per_atom": 4.69, "band_gap_eV": 0.41, "gap_is_direct": false, "least_direct_gap_eV": 0.43, "density_g_per_cm3": 5.31, "volume_Å3_per_atom": 11.96, "magnetic_order": "none", "dimensions_of_bonding": 3, "is_polar": false, "nearest_neighbours_Å": {"Fe–Si": 2.2, "Fe–Al": 2.38}, "neighbours": {"Fe1": "6 Si at 2.24 to 2.50 Å, 2 Al at 2.44 and 2.64 Å and 3 Fe (2 at 2.80 and 1 at 2.83 Å)", "Fe2": "3 Si (1 at 2.28, 1 at 2.31 and 1 at 2.32 Å), 5 Al (1 at 2.38, 3 at 2.41 and 1 at 2.48 Å) and 4 Fe at 2.64 to 2.94 Å", "Fe3": "6 Si at 2.20 to 2.49 Å, 2 Al at 2.43 and 2.68 Å and 3 Fe (1 at 2.64, 1 at 2.80 and 1 at 2.82 Å)", "Al1": "5 Fe at 2.41 to 2.68 Å, 7 Si at 2.63 to 3.08 Å and 3 Al (1 at 2.65, 1 at 2.78 and 1 at 2.96 Å)", "Al2": "4 Fe (1 at 2.38, 2 at 2.41 and 1 at 2.43 Å), 5 Si at 2.45 to 2.99 Å and 4 Al at 2.51 to 2.96 Å", "Si1": "6 Fe at 2.31 to 2.49 Å, 2 Al at 2.45 and 2.67 Å and 1 Si at 2.66 Å", "Si2": "4 Fe at 2.20 to 2.48 Å, 2 Si at 2.35 and 2.36 Å and 4 Al (1 at 2.63 and 3 at 2.99 to 3.08 Å) [1 more Si at 2.88 Å]", "Si3": "5 Fe at 2.28 to 2.50 Å, 1 Si at 2.46 Å and 5 Al at 2.77 to 3.02 Å"}, "lowest_mixture_of_other_formulas": [{"formula": "FeSi2", "space_group": "Cmce", "share_of_atoms": 0.406, "formation_energy_eV_per_atom": -0.284, "structure_is_from": "the Materials Project"}, {"formula": "FeAl2", "space_group": "I4/mmm", "share_of_atoms": 0.344, "formation_energy_eV_per_atom": -0.251, "structure_is_by_analogy": true}, {"formula": "Fe6AlSi5", "space_group": "Immm", "share_of_atoms": 0.25, "formation_energy_eV_per_atom": -0.302, "structure_is_by_analogy": true}], "energy_above_that_mixture_meV_per_atom": -14}, "measured": ["Measured at 293 K: a = 4.651 Å, b = 6.326 Å, c = 7.499 Å, α = 101.37°, β = 105.92° and γ = 101.24° (Yanson et al., Acta Crystallographica C, 1996; COD 2005761). The relaxed volume is 4.6% smaller. In the measured cell, the relaxed fractional coordinates put every atom within 0.10 Å of its measured place.", "Measured: band gap 0.18 eV (polycrystal, Arrhenius plot of resistivity).", "Measured: volume 12.54 Å³/atom (293 K, diffraction)."], "structure": {"cell": {"a": 4.561, "b": 6.27, "c": 7.392, "alpha": 101.85, "beta": 106.78, "gamma": 100.58}, "sites": [["Fe", "2i", 0.0393, 0.2914, 0.4143], ["Fe", "2i", 0.1345, 0.3181, 0.0569], ["Fe", "2i", 0.3645, 0.028, 0.2328], ["Al", "2i", 0.0503, 0.6443, 0.272], ["Al", "2i", 0.4135, 0.6749, 0.0512], ["Si", "2i", 0.1802, 0.9771, 0.8876], ["Si", "2i", 0.2752, 0.0411, 0.5322], ["Si", "2i", 0.4582, 0.587, 0.6521]], "relaxed_in": "r²SCAN", "before_relaxation": {"source": "a measured one from the Crystallography Open Database", "space_group": "P-1", "cell": {"a": 4.651, "b": 6.326, "c": 7.499, "alpha": 101.37, "beta": 105.92, "gamma": 101.24}, "sites": [["Fe", "2i", 0.0379, 0.2978, 0.4103], ["Fe", "2i", 0.1345, 0.3196, 0.0562], ["Fe", "2i", 0.3615, 0.0238, 0.227], ["Al", "2i", 0.0633, 0.6522, 0.2757], ["Al", "2i", 0.4058, 0.6734, 0.0383], ["Si", "2i", 0.1778, 0.9809, 0.8826], ["Si", "2i", 0.2808, 0.0509, 0.5372], ["Si", "2i", 0.4572, 0.5853, 0.6524]]}}, "notes_on_the_results": {"notes": ["With a gap as narrow as this crystal's, r²SCAN can put the wrong valley lowest, as it does in Ge.", "The relaxed crystal is itself among the listed phases, one from the Materials Project, and the Materials Project or the COD lists a sample in its space group.", "No lower state came from starting with parallel or opposed spins.", "The band gap is indirect, from a point near k = (−0.35, 0.35, 0.05) to the zone-boundary point k = (0, 0.5, 0). The least direct gap lies at the zone-boundary point k = (0, 0.5, 0). Here k is in the reciprocal axes of the conventional cell."]}, "run_times": {"relaxation_and_ground_state": ["r²SCAN single point, 8 runs (16 atoms): from 15 s (288 k-points) to 6.5 min (168 k-points, spin-polarised, light settings) on 16 vCPUs, summing to 21 min.", "r²SCAN single point (16 atoms, 72 k-points, light settings): 7 s on 4 vCPUs (AMD EPYC).", "r²SCAN single point (16 atoms, 168 k-points, spin-polarised, light settings): 14 s on one H100 GPU.", "r²SCAN relaxation, 5 runs (16 atoms): from 54 s (112 k-points, 7 steps) to 35 min (96 k-points, spin-polarised, 10 steps) on 16 vCPUs, summing to 84 min.", "r²SCAN relaxation, with its SCF unconverged, 2 runs (16 atoms, 96 k-points, spin-polarised): 16 to 17 s each on one H100 GPU.", "r²SCAN single point with band energies, 2 runs (16 atoms, 140 k-points): 7 s (bands at 22 k-points) and 29 s (bands at 370 k-points) on 16 vCPUs.", "Together these used 28 vCPU-hours and 47 s of an H100."]}}